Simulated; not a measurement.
{"material": "amorphous Zr₃₆Hf₃₄La₃₀ oxide", "family": "amorphous high-κ oxides", "design": {"base": "Hf", "second": "Zr", "second_percent": 36, "third": "La", "third_percent": 30, "fourth": null, "fourth_percent": 0, "nitrogen": 0}, "nominal_atomic_percent": {"Hf": 11.93, "La": 10.53, "O": 64.91, "Zr": 12.63}, "method": "One cell of this glass, which learned potentials quenched from the melt and DFT then relaxed. One cell's values scatter about the glass's. Springs kept the hot anions from pairing. So fast a quench leaves more disorder than a real glass has, and the composition may really crystallise or unmix. VASP then calculated the cells in r²SCAN+rVV10 at one k-point, without spin. A cell counts as relaxed if no force is over 0.15 eV/Å. A learned potential proposes how the ions follow a strain or a field, and directions in which it slides are pinned. That can leave one cell's modulus a fifth too high. The moduli are Voigt's averages, an upper bound. Neighbours are counted within 1.32 times the cation's usual distance to its three nearest anions, and their means are over the cations. The mean bond length averages each kind of bond's median. The formation energy is from the elements' crystals and molecules, whose runs had their own cutoff and k-meshes, with no correction. The electrons' responses are plain r²SCAN's. The spectrum is of independent electrons on a finer mesh, with the empty bands raised by HSE06's shift. Tauc's line is fitted where α is 30,000 to 200,000 per cm, and no gap is given where it ends well below the cells' lowest transitions. The index is at 633 nm, from ε∞ in a finite field, with that spectrum's dispersion.", "check_against_measurements": {"summary": "Against measurements on dense films and bulk glasses of oxides and oxynitrides, this method's mean error, and its root-mean-square error in a change, were: density 1% low and 5% (45 cases); Young's modulus 18% low and 21% (29 cases); index 1% high and 3% (34 cases); dielectric constant κ 3% low and 37% (76 cases); Tauc gap 13% low and 23% (31 cases, and 1 with no value). Over amorphous materials of all sorts, they were 1% high and 2% for 50 bond lengths, and 1% high and 13% for 53 coordination numbers. No formation energy or thermal conductivity was compared.", "properties": {"density": {"bar": "met", "least_change_taken_as_resolved": "12%"}, "Young's modulus": {"bar": "missed, with an error in a change of 21% (23% among films), against a bar of 11% and 64% for predicting no change", "least_change_taken_as_resolved": "26%"}, "refractive index": {"bar": "missed, with an error in a change of 4.1% among films, against a bar of 3.5% and 19% for predicting no change", "least_change_taken_as_resolved": "7%"}, "dielectric constant κ": {"bar": "missed, with an error in a change of 37% (45% among films), against a bar of 15% and 90% for predicting no change", "least_change_taken_as_resolved": "57%"}, "Tauc gap": {"bar": "missed, with an error in a change of 23%, against a bar of 9% and 39% for predicting no change", "least_change_taken_as_resolved": "26%"}, "mean bond length": {"bar": "missed, with an error in a change of 2.7% among films, against a bar of 2% and 22% for predicting no change", "least_change_taken_as_resolved": "4%"}, "mean coordination number": {"bar": "missed, with an error in a change of 13% (15% among films), against a bar of 10% and 69% for predicting no change", "least_change_taken_as_resolved": "17%"}}}, "known_limit": "In the comparison with measurements, five of nine films with much La or Zr had a calculated κ of 1.6 to 1.8 times the measured one, though two of LaLuO₃ had a third too little. So a rise in κ that comes from adding either may not be real.", "atoms_in_the_cell": {"Hf": 12, "La": 10, "O": 63, "Zr": 12}, "density_g_per_cm3": 6.739, "youngs_modulus_gpa": 106.367, "mean_coordination": 6.176, "mean_bond_length_angstrom": 2.22, "formation_energy_ev_per_atom": -3.685, "static_dielectric_constant": 23.51, "refractive_index": 2.069, "tauc_gap_ev": 5.461, "bulk_modulus_gpa": 100.021, "shear_modulus_gpa": 40.207, "electronic_dielectric_constant": 4.149, "hse06_gap_between_levels_at_gamma_ev": 5.338, "failures": [], "structure_from_the_learned_potential": {"cubic_cell_side_angstrom": 11.177, "positions_angstrom": {"Hf": [[1.834, 8.91, 3.654], [6.596, 0.819, 0.67], [7.766, 11.007, 6.193], [9.857, 2.44, 6.684], [9.41, 0.943, 3.126], [2.42, 5.864, 4.309], [7.451, 6.116, 2.905], [3.972, 10.067, 1.209], [1.34, 1.137, 2.991], [3.608, 4.186, 6.682], [6.855, 2.946, 5.138], [3.586, 6.828, 0.777]], "La": [[7.024, 8.434, 0.231], [6.332, 4.447, 0.115], [4.193, 0.577, 5.093], [2.9, 8.291, 7.266], [1.059, 4.643, 1.05], [0.475, 8.073, 0.119], [9.418, 3.015, 10.891], [0.905, 5.36, 8.428], [9.278, 10.537, 9.296], [3.66, 2.517, 10.27]], "O": [[9.673, 6.392, 7.819], [8.6, 1.225, 7.737], [9.363, 9.783, 6.993], [1.669, 10.868, 4.236], [4.734, 8.461, 8.718], [6.02, 7.042, 3.974], [5.024, 8.178, 1.547], [8.0, 3.584, 6.926], [7.802, 8.303, 2.63], [5.922, 10.57, 1.984], [3.814, 9.686, 3.334], [0.917, 4.886, 3.417], [10.914, 2.174, 3.841], [4.874, 10.909, 10.742], [1.853, 5.244, 6.118], [2.333, 0.092, 1.394], [3.518, 4.776, 1.413], [6.703, 6.135, 7.066], [10.9, 0.568, 1.766], [10.659, 5.342, 10.455], [5.605, 2.15, 3.863], [5.393, 4.152, 9.085], [1.468, 2.565, 0.327], [8.987, 7.371, 5.384], [8.085, 1.578, 1.793], [8.539, 1.662, 4.967], [10.388, 1.203, 10.141], [6.911, 10.341, 7.935], [10.177, 4.301, 5.76], [0.108, 1.05, 6.621], [5.504, 3.647, 6.449], [5.078, 6.353, 10.701], [7.755, 6.162, 0.841], [2.899, 2.252, 6.254], [6.362, 1.321, 6.357], [7.232, 7.328, 9.39], [2.05, 6.249, 10.715], [5.113, 2.357, 1.026], [4.991, 1.456, 8.639], [0.328, 10.0, 10.232], [6.314, 10.129, 5.031], [11.111, 3.174, 8.123], [7.963, 4.66, 4.399], [9.138, 10.351, 4.025], [2.567, 3.635, 8.425], [7.128, 2.141, 10.28], [0.209, 8.445, 4.99], [9.442, 8.154, 10.59], [10.032, 3.765, 1.814], [2.131, 0.922, 9.379], [2.959, 2.183, 3.272], [3.767, 10.498, 7.09], [3.784, 6.085, 7.607], [2.348, 7.096, 2.537], [8.088, 4.503, 9.647], [2.82, 8.714, 0.318], [2.768, 7.753, 5.026], [0.751, 7.804, 7.97], [3.897, 4.604, 4.492], [0.14, 8.768, 2.418], [7.71, 10.608, 10.947], [9.59, 6.301, 3.079], [6.156, 4.624, 2.451]], "Zr": [[0.871, 0.554, 11.029], [9.704, 8.378, 3.58], [5.096, 10.546, 8.613], [8.381, 5.588, 6.344], [10.203, 4.378, 3.716], [5.498, 6.477, 8.646], [6.591, 2.655, 8.274], [1.536, 1.858, 7.691], [10.37, 8.145, 6.717], [5.87, 8.92, 3.476], [8.937, 6.322, 9.794], [4.458, 3.449, 2.734]]}}, "structure_relaxed_by_dft": {"cubic_cell_side_angstrom": 11.155, "positions_angstrom": {"Hf": [[1.827, 8.89, 3.647], [6.563, 0.825, 0.672], [7.751, 10.981, 6.179], [9.868, 2.414, 6.642], [9.373, 0.933, 3.13], [2.413, 5.861, 4.331], [7.462, 6.092, 2.875], [3.949, 10.064, 1.226], [1.311, 1.139, 3.051], [3.613, 4.177, 6.67], [6.848, 2.934, 5.127], [3.579, 6.828, 0.768]], "La": [[6.98, 8.42, 0.208], [6.292, 4.433, 0.105], [4.203, 0.56, 5.085], [2.893, 8.316, 7.281], [1.077, 4.64, 1.063], [0.463, 8.054, 0.089], [9.403, 3.005, 10.871], [0.912, 5.338, 8.424], [9.247, 10.498, 9.262], [3.648, 2.496, 10.265]], "O": [[9.637, 6.375, 7.817], [8.603, 1.225, 7.717], [9.339, 9.75, 6.958], [1.7, 10.84, 4.271], [4.728, 8.472, 8.738], [6.047, 7.007, 3.972], [5.0, 8.161, 1.557], [8.002, 3.558, 6.869], [7.783, 8.265, 2.586], [5.912, 10.536, 1.977], [3.815, 9.672, 3.334], [0.916, 4.896, 3.424], [10.864, 2.165, 3.913], [4.819, 10.938, 10.743], [1.843, 5.204, 6.116], [2.319, 0.116, 1.438], [3.555, 4.763, 1.347], [6.671, 6.131, 7.033], [10.885, 0.59, 1.796], [10.63, 5.339, 10.462], [5.57, 2.151, 3.858], [5.348, 4.191, 9.063], [1.436, 2.586, 0.262], [8.978, 7.329, 5.355], [8.06, 1.556, 1.794], [8.512, 1.629, 4.958], [10.339, 1.173, 10.158], [6.898, 10.32, 7.912], [10.178, 4.296, 5.767], [0.128, 1.003, 6.614], [5.513, 3.652, 6.447], [5.104, 6.395, 10.697], [7.8, 6.101, 0.772], [2.916, 2.251, 6.238], [6.353, 1.326, 6.342], [7.221, 7.306, 9.346], [2.046, 6.247, 10.671], [5.09, 2.339, 1.042], [5.023, 1.485, 8.632], [0.344, 9.987, 10.199], [6.301, 10.113, 5.017], [11.091, 3.139, 8.11], [7.97, 4.643, 4.375], [9.105, 10.312, 3.997], [2.573, 3.622, 8.409], [7.098, 2.172, 10.297], [0.212, 8.404, 4.959], [9.401, 8.155, 10.546], [10.041, 3.725, 1.829], [2.139, 0.894, 9.373], [2.889, 2.254, 3.24], [3.774, 10.503, 7.096], [3.753, 6.095, 7.588], [2.356, 7.065, 2.531], [8.047, 4.454, 9.531], [2.802, 8.713, 0.329], [2.772, 7.751, 5.029], [0.749, 7.785, 7.958], [3.911, 4.619, 4.485], [0.151, 8.762, 2.394], [7.609, 10.583, 10.85], [9.583, 6.287, 3.037], [6.17, 4.604, 2.441]], "Zr": [[0.868, 0.554, 11.029], [9.69, 8.346, 3.555], [5.097, 10.554, 8.625], [8.366, 5.575, 6.343], [10.187, 4.362, 3.725], [5.476, 6.467, 8.625], [6.608, 2.711, 8.263], [1.55, 1.834, 7.682], [10.348, 8.111, 6.697], [5.863, 8.889, 3.469], [8.89, 6.285, 9.823], [4.445, 3.453, 2.739]]}}, "run_times": ["melt and quench on the learned potential PET-MAD-S 1.6 (with VASP's single points, to correct its pressure), 6 runs (97 to 102 atoms): 5,037 to 9,894 s each on 4 vCPUs (AMD EPYC).", "r²SCAN+rVV10 relaxation in VASP, 6 runs (97 to 102 atoms): 474 to 1,814 s each on 16 vCPUs (AMD EPYC, Intel Xeon).", "r²SCAN response to a field in VASP, 4 runs (97 to 102 atoms): 2,127 to 4,084 s each on 16 vCPUs (AMD EPYC, Intel Xeon).", "r²SCAN+rVV10 force constants in VASP, 4 runs (97 to 102 atoms): 899 to 1,404 s each on 16 vCPUs (AMD EPYC, Intel Xeon).", "r²SCAN+rVV10 elastic constants in VASP, 6 runs (97 to 102 atoms): 1,483 to 3,264 s each on 16 vCPUs (AMD EPYC, Intel Xeon).", "HSE06 levels in VASP, 4 runs (97 to 102 atoms): 374 to 508 s each on 16 vCPUs (AMD EPYC, Intel Xeon).", "r²SCAN optical spectrum in VASP, 4 runs (97 to 102 atoms): 827 to 1,384 s each on 16 vCPUs (AMD EPYC, Intel Xeon)."]}